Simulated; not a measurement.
{"material": "amorphous SiO₂/largely crystalline HfO₂ with an oxide layer of 75% Lu and 25% Gd", "family": "dipole layers between amorphous silica and largely crystalline hafnia", "design": {"dopant": "Lu", "codopant": "Gd", "share": 25}, "added_cations_1e14_per_cm2": {"Gd": 1.81, "Lu": 5.44}, "method": "Learned potentials made this structure. NEP89 quenched the two films, and PET-MAD relaxed them, and then, with every mass set to 25 u, melted the middle of the stack at 5000 K, held it at 3200 K for 4.5 ps, cooled it to 1400 K in 9 ps and then to 100 K, and relaxed it. r²SCAN in VASP at 420 eV (PAW, Γ point, dipole correction) then relaxed it for up to 12 steps, towards 0.12 eV/Å. Atoms tagged 0 stayed where the potentials put them, and those tagged 2 moved as one body. A threshold shift is the vacuum step of a blank, which is the same stack with a layer of HfO₂, less this stack's. The learned potential is poor for open 4f shells, so it melted Y in place of Gd, and only the DFT relaxation tells the two apart. There Gd is trivalent, with its 4f electrons held in the core, so their levels are left out of the gap. Our DFT code has no PAW file of Eu, Gd or Yb with 4f in the core, so VASP calculated these cells. The undoped ones are our DFT code's.", "check_against_measurements": "This method missed its check: for six elements, differences between mean shifts were 0.32 V off, where 0.25 was allowed and predicting no change gives 0.44. That supports a large change's direction, and not its size. The other quantities are unchecked. Measured with Gd alone, in other stacks: about −0.35 V from a cap of unknown dose, though +0.11 V without the gate's silicon overlayer (Caraveo-Frescas et al., Applied Physics Letters, 2012). No measured shift was compared for Lu.", "limits": "There is no silicon channel, gate metal or fixed charge, and the layer was put at the interface by hand. The potentials have no explicit long-range electrostatics. PET-MAD's energies favour large dipoles more than r²SCAN's do, so it probably exaggerates differences between layers. The slab's free faces can set its gap. The melt's height is fixed by an assumed volume for each oxide, which the added thickness mostly repeats.", "note": "This is one small glass. Its step scatters from glass to glass by 0.6 to 1.2 V, depending on the layer, so only the mean of many is a prediction. A state's shares are of its weight inside VASP's PAW spheres, and another division would give other shares.", "zero_of_the_shifts": "The blank only adds HfO₂ to HfO₂, which should shift nothing, yet its vacuum step lies 0.26 ± 0.05 V from that of the stack with no layer, for an unknown cause. So the zero of these shifts is unsure by about that much, and those from the blank were mostly more negative than the measured ones.", "threshold_shift_of_all_cells_V": {"mean": -0.373, "standard_error": 0.072, "cells": 128, "mean_from_the_stack_with_no_layer": -0.108}, "r2SCAN": {"vacuum_step_hafnia_less_silica_eV": -1.373, "slab_gap_eV": 3.922, "highest_filled_state_shares": {"Si": 0.01, "O": 0.94, "Hf": 0.0, "Lu": 0.04, "Gd": 0.01}, "lowest_empty_state_shares": {"Si": 0.0, "O": 0.14, "Hf": 0.86, "Lu": 0.0, "Gd": 0.0}, "threshold_shift_V": -0.493, "largest_force_left_eV_per_angstrom": 0.232, "dopants": {"Gd": {"effective_coordination_number": 5.57, "oxygen_bond_angstrom": 2.284, "share_of_its_oxygens_on_Si": 0.82, "share_of_its_oxygens_on_Hf": 0.27}, "Lu": {"effective_coordination_number": 5.27, "oxygen_bond_angstrom": 2.201, "share_of_its_oxygens_on_Si": 0.76, "share_of_its_oxygens_on_Hf": 0.41}}, "Si_O_Si_bridges": 36, "oxygens_on_one_Si": 24, "O_O_bonds": 0}, "structure_from_the_learned_potentials": {"cell_angstrom": [10.5, 10.5, 29.0], "elements": "Si O O O O Si O Si O O O O O O O O Si O O O O Si Si O Si Si Si Si O O O O O O O O O Si O O O Si Si O O O Si O Si Si Si Si O O Si O O O O O O O Si Si O O Si Si O Si O O O O O O O Hf O O O O O O Hf Hf Hf Hf Hf Hf Hf O O Hf Hf Hf Hf Hf Hf Hf Hf Hf Hf O O O O O Hf O O O Hf O O Hf O O O O O O O O O O O O O Hf O O Hf O O O O O Hf O O O O O Lu O O Lu O Lu O O O O Lu O Lu Gd O O O O Lu Gd", "tags": "00000110011001011111111110001000100000011011111001110100100101001111111022111212111212111222212111111221221221112122111222122212221122221112211211111111111111111111", "positions_angstrom": [[9.438, 1.567, 7.301], [3.667, 6.087, 7.46], [10.252, 8.343, 5.68], [7.912, 2.169, 7.454], [0.241, 3.894, 8.582], [0.668, 6.89, 11.536], [2.838, 7.539, 16.203], [0.986, 3.529, 7.209], [6.335, 0.138, 7.215], [8.189, 4.188, 13.048], [4.638, 1.562, 11.618], [3.45, 8.221, 8.984], [4.907, 9.695, 5.324], [0.953, 1.817, 11.003], [9.073, 8.654, 8.18], [5.583, 7.654, 16.387], [4.849, 8.639, 13.285], [0.762, 9.54, 15.432], [10.332, 7.332, 12.88], [6.424, 3.446, 11.059], [0.87, 10.203, 13.081], [6.331, 7.196, 10.852], [3.688, 4.028, 16.415], [6.74, 5.921, 11.713], [9.946, 4.854, 9.604], [6.342, 1.71, 7.57], [2.511, 9.424, 8.394], [1.383, 8.343, 5.884], [8.139, 9.958, 13.773], [2.467, 2.821, 7.331], [5.47, 8.047, 7.264], [5.261, 2.635, 6.754], [4.267, 7.284, 14.073], [9.355, 0.16, 6.52], [1.267, 4.969, 6.534], [10.402, 2.577, 6.445], [9.43, 6.233, 8.92], [3.481, 10.419, 5.735], [10.253, 1.352, 8.695], [1.774, 10.294, 9.594], [5.46, 6.753, 9.526], [2.72, 5.62, 6.214], [6.722, 4.426, 12.326], [8.971, 3.88, 10.368], [5.988, 1.683, 9.206], [0.428, 5.363, 10.912], [0.792, 4.687, 15.353], [7.583, 8.795, 5.935], [6.082, 9.27, 6.4], [6.042, 1.9, 10.835], [10.31, 9.128, 16.634], [9.126, 7.717, 9.471], [2.229, 6.995, 5.45], [1.368, 5.91, 14.56], [9.071, 9.065, 6.591], [2.196, 9.582, 5.165], [9.278, 1.7, 13.319], [1.453, 8.596, 7.49], [3.56, 4.339, 5.547], [7.76, 7.883, 10.354], [3.37, 10.364, 7.376], [9.677, 10.37, 10.677], [4.518, 7.212, 8.273], [3.714, 2.834, 6.234], [7.153, 1.03, 11.738], [10.411, 7.926, 10.459], [7.788, 0.952, 13.255], [4.283, 6.97, 15.68], [9.402, 1.682, 16.077], [0.337, 0.69, 10.005], [5.55, 4.147, 13.388], [3.457, 1.497, 5.304], [0.311, 9.79, 21.808], [3.816, 2.016, 22.017], [9.308, 5.682, 19.245], [2.031, 4.108, 16.361], [5.684, 0.648, 19.906], [7.314, 0.544, 23.397], [5.555, 3.339, 20.023], [7.31, 9.79, 21.81], [3.959, 6.216, 18.265], [4.481, 2.748, 15.883], [2.188, 3.358, 20.136], [5.562, 6.951, 23.828], [7.388, 4.658, 19.61], [3.814, 0.542, 23.396], [9.011, 1.778, 18.032], [7.364, 9.88, 19.654], [2.358, 7.453, 18.264], [2.062, 8.381, 22.293], [9.063, 3.134, 22.313], [9.061, 4.508, 23.782], [2.064, 1.694, 23.832], [0.834, 1.135, 14.693], [5.563, 8.381, 22.293], [0.154, 9.764, 19.698], [2.138, 2.081, 18.175], [5.658, 2.015, 18.429], [5.689, 7.313, 18.554], [3.823, 4.821, 19.74], [3.806, 10.123, 19.699], [7.312, 5.8, 23.407], [3.812, 5.801, 23.407], [5.636, 8.627, 20.191], [9.062, 6.95, 23.828], [5.561, 9.755, 23.76], [10.062, 10.301, 17.745], [2.06, 4.508, 23.782], [5.564, 3.133, 22.314], [7.069, 5.856, 17.956], [0.4, 7.977, 17.71], [1.829, 0.568, 19.491], [0.312, 5.8, 23.406], [9.835, 4.976, 16.14], [3.811, 4.541, 21.828], [0.313, 0.544, 23.396], [0.307, 3.402, 14.395], [9.031, 0.658, 19.776], [1.966, 8.59, 20.048], [0.312, 4.542, 21.826], [5.562, 4.509, 23.781], [7.313, 4.543, 21.827], [5.655, 5.844, 20.048], [0.313, 2.019, 22.017], [9.065, 9.753, 23.761], [2.061, 6.95, 23.826], [3.93, 1.027, 18.191], [3.813, 7.264, 22.011], [0.312, 7.264, 22.009], [9.063, 8.38, 22.293], [8.99, 3.393, 20.248], [6.895, 1.779, 14.345], [2.064, 3.133, 22.313], [9.064, 1.693, 23.835], [7.312, 7.264, 22.01], [7.315, 2.018, 22.018], [0.224, 2.902, 18.358], [7.445, 3.165, 18.082], [0.278, 4.408, 19.752], [5.566, 1.693, 23.835], [2.064, 9.756, 23.761], [1.813, 5.789, 19.376], [9.067, 8.612, 20.183], [3.808, 9.789, 21.808], [8.946, 6.594, 17.383], [1.703, 1.361, 16.447], [8.941, 8.425, 16.094], [8.579, 3.265, 14.96], [2.54, 1.728, 13.742], [1.868, 7.917, 13.932], [5.607, 8.236, 11.876], [5.663, 9.518, 14.345], [3.94, 8.74, 18.334], [7.271, 8.567, 18.128], [6.997, 9.444, 15.969], [2.157, 7.239, 11.884], [4.787, 2.299, 13.856], [10.115, 3.353, 12.068], [4.355, 5.354, 15.838], [3.455, 9.376, 12.98], [3.832, 3.613, 18.048], [7.101, 0.633, 17.722], [9.615, 9.271, 12.414], [2.647, 0.541, 11.913]]}, "structure_after_r2SCAN": {"cell_angstrom": [10.5, 10.5, 29.0], "elements": "Si O O O O Si O Si O O O O O O O O Si O O O O Si Si O Si Si Si Si O O O O O O O O O Si O O O Si Si O O O Si O Si Si Si Si O O Si O O O O O O O Si Si O O Si Si O Si O O O O O O O Hf O O O O O O Hf Hf Hf Hf Hf Hf Hf O O Hf Hf Hf Hf Hf Hf Hf Hf Hf Hf O O O O O Hf O O O Hf O O Hf O O O O O O O O O O O O O Hf O O Hf O O O O O Hf O O O O O Lu O O Lu O Lu O O O O Lu O Lu Gd O O O O Lu Gd", "tags": "00000110011001011111111110001000100000011011111001110100100101001111111022111212111212111222212111111221221221112122111222122212221122221112211211111111111111111111", "positions_angstrom": [[9.438, 1.567, 7.301], [3.667, 6.087, 7.46], [10.252, 8.343, 5.68], [7.912, 2.169, 7.454], [0.241, 3.894, 8.582], [0.776, 6.825, 11.43], [2.994, 7.066, 16.006], [0.986, 3.529, 7.209], [6.335, 0.138, 7.215], [8.181, 4.087, 13.136], [4.68, 1.377, 11.53], [3.45, 8.221, 8.984], [4.907, 9.695, 5.324], [0.946, 1.744, 11.002], [9.073, 8.654, 8.18], [5.768, 7.18, 16.171], [4.902, 8.438, 13.227], [0.987, 9.138, 15.217], [10.481, 7.239, 12.807], [6.536, 3.258, 11.094], [0.868, 10.142, 12.97], [6.373, 7.087, 10.818], [3.799, 3.627, 16.226], [6.706, 5.784, 11.684], [9.936, 4.848, 9.588], [6.342, 1.71, 7.57], [2.511, 9.424, 8.394], [1.383, 8.343, 5.884], [8.215, 9.784, 13.741], [2.467, 2.821, 7.331], [5.47, 8.047, 7.264], [5.261, 2.635, 6.754], [4.409, 6.975, 13.879], [9.355, 0.16, 6.52], [1.267, 4.969, 6.534], [10.402, 2.577, 6.445], [9.43, 6.233, 8.92], [3.481, 10.419, 5.735], [10.253, 1.352, 8.695], [1.754, 10.272, 9.572], [5.49, 6.707, 9.485], [2.72, 5.62, 6.214], [6.746, 4.295, 12.338], [8.949, 3.907, 10.376], [6.0, 1.634, 9.184], [0.481, 5.316, 10.836], [0.905, 4.42, 15.235], [7.583, 8.795, 5.935], [6.082, 9.27, 6.4], [6.101, 1.743, 10.804], [10.528, 8.745, 16.403], [9.163, 7.715, 9.463], [2.229, 6.995, 5.45], [1.454, 5.571, 14.309], [9.071, 9.065, 6.591], [2.196, 9.582, 5.165], [9.265, 1.57, 13.216], [1.453, 8.596, 7.49], [3.56, 4.339, 5.547], [7.821, 7.785, 10.392], [3.37, 10.364, 7.376], [9.676, 10.261, 10.633], [4.518, 7.212, 8.273], [3.714, 2.834, 6.234], [7.16, 0.794, 11.685], [10.492, 7.894, 10.409], [7.821, 0.771, 13.193], [4.454, 6.541, 15.453], [9.572, 1.377, 15.915], [0.309, 0.65, 9.994], [5.512, 3.973, 13.314], [3.457, 1.497, 5.304], [0.529, 9.151, 21.491], [4.034, 1.377, 21.7], [9.456, 5.128, 19.108], [2.166, 3.827, 16.174], [5.903, 0.059, 19.62], [7.532, -0.096, 23.08], [5.765, 2.736, 19.737], [7.528, 9.15, 21.493], [4.141, 5.715, 18.065], [4.568, 2.329, 15.699], [2.382, 2.787, 19.877], [5.78, 6.311, 23.511], [7.587, 4.089, 19.315], [4.032, -0.097, 23.079], [9.231, 1.309, 17.887], [7.577, 9.318, 19.388], [2.564, 6.934, 18.034], [2.28, 7.742, 21.976], [9.281, 2.495, 21.996], [9.279, 3.869, 23.465], [2.282, 1.054, 23.515], [0.924, 0.969, 14.54], [5.781, 7.741, 21.976], [0.37, 9.175, 19.39], [2.358, 1.543, 17.978], [5.871, 1.449, 18.155], [5.893, 6.746, 18.289], [4.01, 4.287, 19.485], [4.017, 9.578, 19.43], [7.53, 5.161, 23.09], [4.03, 5.162, 23.09], [5.867, 8.024, 19.91], [9.28, 6.31, 23.511], [5.779, 9.116, 23.443], [10.28, 9.932, 17.494], [2.278, 3.869, 23.464], [5.782, 2.493, 21.996], [7.301, 5.347, 17.707], [0.624, 7.655, 17.571], [2.048, -0.034, 19.232], [0.53, 5.16, 23.089], [10.038, 4.766, 16.114], [4.028, 3.901, 21.51], [0.531, -0.096, 23.079], [0.343, 3.128, 14.35], [9.232, 0.045, 19.552], [2.195, 7.997, 19.806], [0.529, 3.902, 21.509], [5.78, 3.869, 23.464], [7.531, 3.903, 21.51], [5.863, 5.244, 19.76], [0.531, 1.379, 21.7], [9.283, 9.114, 23.444], [2.279, 6.31, 23.509], [4.137, 0.52, 17.968], [4.031, 6.625, 21.694], [0.53, 6.624, 21.692], [9.281, 7.74, 21.976], [9.182, 2.74, 19.892], [6.925, 1.609, 14.264], [2.282, 2.493, 21.996], [9.282, 1.053, 23.518], [7.53, 6.624, 21.693], [7.532, 1.379, 21.701], [0.465, 2.38, 18.113], [7.616, 2.652, 17.753], [0.48, 3.877, 19.46], [5.783, 1.054, 23.518], [2.282, 9.116, 23.444], [1.988, 5.231, 19.101], [9.294, 7.99, 19.851], [4.026, 9.15, 21.491], [9.112, 6.32, 17.389], [1.902, 0.961, 16.229], [9.162, 8.027, 15.908], [8.618, 2.989, 14.959], [2.597, 1.606, 13.587], [2.003, 7.587, 13.854], [5.64, 8.159, 11.792], [5.759, 9.23, 14.312], [4.14, 8.217, 18.081], [7.496, 8.002, 17.875], [7.191, 8.997, 15.78], [2.28, 7.135, 11.745], [4.83, 2.094, 13.674], [10.154, 3.297, 12.05], [4.522, 4.932, 15.65], [3.493, 9.188, 13.041], [3.956, 3.133, 17.829], [7.334, 0.087, 17.488], [9.683, 9.138, 12.355], [2.688, 0.32, 11.807]]}, "run_times": ["melt and quench of 2 cells with the learned potential PET-MAD, 64 runs (164 atoms): 4,223 to 5,994 s each on 4 vCPUs (AMD EPYC).", "r²SCAN relaxation in VASP, 128 runs (164 atoms): 2,207 to 19,687 s each on 16 vCPUs (AMD EPYC, Intel Xeon).", "HSE06 single point in VASP, 4 runs (164 atoms): 1,446 to 2,193 s each on 16 vCPUs (AMD EPYC)."]}